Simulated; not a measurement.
{"formula": "Zr2Pt2GaBi", "space_group": "I-42d", "property": "point defect", "of": {"defect": "Zr vacancy"}, "method": {"name": "r²SCAN supercell at one k-point, searched from several starting structures in PBEsol, corrected for its size, and set against HSE06's band edges", "program": "VASP 6.6.1, with our DFT code for the band edges and the permittivity, and pydefect 0.10.1 for the correction"}, "notes": ["The remaining notes are on the crystal's structure and ground state.", "In an intermetallic compound, boride, carbide or silicide of a transition metal, the gap in r²SCAN can be too wide as well as too narrow.", "With spin–orbit coupling a gap in r²SCAN is usually too narrow, so it needn't be nearer the real one than the gap without."], "caution": "Some of these results are doubtful; see the notes after them.", "structure": {"cell": {"a": 6.359, "c": 12.672}, "sites": [["Zr", "8c", 0, 0, 0.2442], ["Pt", "8d", 0.2343, 0.25, 0.125], ["Ga", "4a", 0, 0, 0], ["Bi", "4b", 0, 0, 0.5]], "relaxed_in": "r²SCAN", "starting_structure": "a calculated one from the Open Quantum Materials Database"}, "values": {"host_band_gap_eV": 1.25, "stable_charges": null, "transition_levels": [{"charges": "0/-1", "above_valence_band_eV": null, "below_conduction_band_eV": null}, {"charges": "-1/-2", "above_valence_band_eV": null, "below_conduction_band_eV": null}, {"charges": "-2/-3", "above_valence_band_eV": 0.48, "below_conduction_band_eV": 0.77}, {"charges": "-3/-4", "above_valence_band_eV": 0.86, "below_conduction_band_eV": 0.39}], "formation_energy_with_fermi_level_at_valence_band_top_eV": {"0": null, "-1": null, "-2": 4.39, "-3": 4.88, "-4": 5.74}, "formation_energy_with_fermi_level_in_mid_gap_eV": 3.0, "growth_for_these_energies": {"favours_the_defect": "most", "chemical_potentials_from_elements_at_0_K_eV": {"Zr": -1.62}, "in_equilibrium_with": ["elemental Bi", "solid Pt₂ZrGa from our own calculations"]}, "opposite_growth": {"chemical_potentials_from_elements_at_0_K_eV": {"Zr": -0.7}, "in_equilibrium_with": ["solid ZrPt from the Materials Project", "solid ZrPtGa from the Materials Project", "solid Zr₅GaBi₃ (structure by analogy)"], "adds_to_formation_energy_eV": 0.92}, "unpaired_electrons": {"0": 4, "-1": null, "-2": 2, "-3": 1, "-4": 0}}, "ground_state": {"method": "r²SCAN", "program": "our DFT code", "energy_above_hull_meV_per_atom": 0, "magnetic_order": "none"}, "notes_on_the_results": {"notes": ["Charges from +4 to −4 were calculated, in a supercell of 60 atoms whose images lie 11.9 Å apart. There, at one mean-value k-point, away from Γ, VASP relaxed 24 defect structures with PBEsol, and then, with r²SCAN, the best at each charge that the defect held. A relaxation stops, often at its first step in the second functional, once it is predicted to gain under 4 meV more in the first or 8 meV in the second, and that gain is counted. One that runs out of steps may have up to 50 meV left. The size correction (after Kumagai and Oba) uses a static permittivity of 22.", "Aligned by the mean electrostatic potential, HSE06's valence-band top lies 0.17 eV below r²SCAN's, and its conduction-band bottom 0.02 eV below r²SCAN's, whose gap is 1.09 eV with the supercell's settings. These values leave out spin–orbit coupling, which narrows the ground state's gap by 0.14 eV. Unless it is said below, a deep level stays put while those edges move, so its depth changes by that edge's shift.", "At a charge of 0, −1 and −2 the hole has a wide orbital made of the band's own states, so that hole's energy is counted from the valence-band top, and moves with it from r²SCAN to HSE06.", "At a charge of 0, with four unpaired electrons, its 4 nearest Pt (at first 2.65 to 2.85 Å away) move about 0.1 Å outwards, its 3 nearest Ga (at first 3.09 to 3.18 Å away) move by under 0.05 Å on average, and its 2 nearest Bi (at first 3.18 Å away) move about 0.15 Å inwards. At a charge of −1, with one unpaired electron, its 4 nearest Pt (at first 2.65 to 2.85 Å away) move about 0.1 Å outwards, its 3 nearest Ga (at first 3.09 to 3.18 Å away) move by under 0.05 Å on average, and its 2 nearest Bi (at first 3.18 Å away) move about 0.2 Å inwards. At a charge of −2, with two unpaired electrons and 47% of the atoms' spin on three Pt and five Zr, its 4 nearest Pt (at first 2.65 to 2.85 Å away) move about 0.1 Å outwards, its 3 nearest Ga (at first 3.09 to 3.18 Å away) move about 0.05 Å inwards, and its 2 nearest Bi (at first 3.18 Å away) move about 0.2 Å inwards. At a charge of −3, with one unpaired electron and 45% of the atoms' spin on two Pt, three Zr and one Ga, its 4 nearest Pt (at first 2.65 to 2.85 Å away) move about 0.15 Å outwards, its 3 nearest Ga (at first 3.09 to 3.18 Å away) move about 0.1 Å inwards, and its 2 nearest Bi (at first 3.18 Å away) move about 0.2 Å inwards. At a charge of −4, its 4 nearest Pt (at first 2.65 to 2.85 Å away) move about 0.15 Å outwards, its 3 nearest Ga (at first 3.09 to 3.18 Å away) move about 0.1 Å inwards, and its 2 nearest Bi (at first 3.18 Å away) move about 0.2 Å inwards.", "The following capture's numbers are only for information, and aren't settled, since a carrier has a wide orbital, which so small a cell confines. At a charge of −2 the defect can capture an electron from the conduction-band bottom, which frees 0.77 eV. The atoms then move, by 1.1 amu^½ Å in mass-weighted distance, and give 0.06 eV to phonons, so the emission peaks at 0.71 eV. Of that relaxation, 0.03 eV is the correction for the cell's size, mostly for the ions' polarisation beyond it. The motion and its forces are only those within the cell. They relax too little within the cell for the phonons' energy to be told from noise, but by a classical estimate the band is 0.13 eV wide at half its height at 300 K. As it came, that energy is 21 meV, for a Huang–Rhys factor of 2.7, which is only for information. The two states' parabolas cross 2.2 eV up, which is the classical barrier to capture without light. Any error in HSE06's gap passes into these energies.", "The spin isn't settled, since with three unpaired electrons the charge of −1 lies only about 0.01 eV higher than with one. This method has missed carriers that trap themselves on low-spin Co in its oxides, so it may miss one on Pt here, and a level near a band edge may in truth be deeper.", "These further numbers aren't settled. A state at a charge of +1 isn't counted, since a carrier is too loosely held for this method to be trusted on its energy. If it is counted, then by r²SCAN's own states, at +4, +3, +2, +1, 0, −1, −2, −3 and −4, (+1/0) lies 0.09 eV above the valence-band top. A carrier in a wide orbital is counted from its band edge there, and moves with it from r²SCAN to HSE06. The energy of so spread a hole depends on the cell. At its one k-point, the perfect crystal's highest filled level lies 0.15 eV below the valence-band top.", "A separate search, for the crystal's doping limits, found this defect lower, with a formation energy at the valence-band top of 3.51 eV at a charge of +2 and 3.68 eV at +1. So which charges are stable isn't settled, nor is any level or energy that this undercuts.", "These numbers aren't settled, and are only for information. The charges that came out stable are 0, −1, −2, −3 and −4. With the Fermi level at the valence-band top, the formation energy came out at 3.91 eV at a charge of 0 and 4.01 eV at −1. Counted from the valence-band top, the runs put the level (0/−1) at 0.10 eV and the level (−1/−2) at 0.39 eV.", "With the Fermi level at the valence-band top, the formation energy is 4.33 eV at a charge of +4. By these runs that charge is never stable, and in a larger cell the defect may not keep it.", "The energy at a charge of 0 and −1 and the levels beside it aren't settled, since they turn on whether one of its orbitals shifts with a band edge from r²SCAN to HSE06. The size correction reaches 2.2 eV, so the energy at a charge of −4 is less sure. Each charge's spin was chosen at a k-point that splits degenerate levels, and in PBEsol unless another came close there, so a higher one may be the true one."], "on_the_method": {"known_error": "This sort of defect wasn't checked systematically, but donors' levels deeper than 0.1 eV were 0.4 eV from measured ones on average, and anion vacancies' 0.6 eV; formation energies were 0.5 eV off for Schottky and Frenkel pairs, nearly all in halides, and a like calculation of neutral oxygen vacancies was 0.8 eV off."}}, "run_times": {"this_property": ["Our DFT code, r²SCAN single point (12 atoms, 32 k-points): 12 s on 4 vCPUs (AMD EPYC).", "Our DFT code, HSE06 single point with band energies (12 atoms, 75 k-points, bands at 1 k-point): 83 s on 16 vCPUs (AMD EPYC).", "Our DFT code, r²SCAN single point with band energies (12 atoms, 75 k-points, bands at 4 k-points): 15 s on 4 vCPUs (AMD EPYC).", "Our DFT code, r²SCAN DFPT Γ-point phonons, permittivity and Born charges with their ground state (12 atoms, 5×5×5 k-mesh, further k-points of its own for the field's response): 84 s on 16 vCPUs (AMD EPYC).", "pydefect, finite-size charge corrections, 31 runs: 2 to 3 s each on 4 vCPUs (AMD EPYC), summing to 83 s.", "Its runs, timed or not, include those on the perfect crystal, and any on an element, but not those behind its hull of competing phases."]}}